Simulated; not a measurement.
{"formula": "Tl2SrGeI6", "space_group": "R3", "property": "electric field gradients and quadrupole couplings", "method": {"name": "r²SCAN+rVV10", "program": "dft", "known_error": "In our tests on 74 crystals, 83 quadrupole couplings of various elements lay typically 10% from the measured ones, and within 25% four times in five, though small ones can be far off."}, "notes": ["The gradients are for atoms at rest. Vzz is the tensor's principal value of largest size. A coupling is the size of eQVzz/h, for the isotope's tabulated quadrupole moment Q (Stone, IAEA, INDC(NDS)-0833, 2021). A site's number counts its element's sites in the structure's order.", "Spin–orbit coupling is left out, which can move the gradients at and beside Tl and I. In our tests it moved some heavy elements' by next to nothing, and Bi's in Bi₂Se₃ by over half.", "We haven't compared a gradient at Tl1 and Tl2 with measurement, so the known error doesn't cover it.", "The remaining notes are on the crystal's structure and ground state.", "Without spin–orbit coupling, the gap in r²SCAN+rVV10 of a halide of Tl or Pb is typically about 10% too narrow.", "With spin–orbit coupling a gap in r²SCAN+rVV10 is usually too narrow, so it needn't be nearer the real one than the gap without."], "structure": {"cell": {"a": 8.421, "c": 20.831}, "sites": [["Tl", "3a", 0, 0, 0], ["Tl", "3a", 0, 0, 0.4965], ["Sr", "3a", 0, 0, 0.2084], ["Ge", "3a", 0, 0, 0.7059], ["I", "9b", 0.0092, 0.4012, 0.4498], ["I", "9b", 0.0723, 0.7122, 0.2867]], "relaxed_in": "r²SCAN+rVV10", "starting_structure": "a calculated one from the Alexandria database"}, "values": {"sites": {"Tl1": {"Vzz_1e21_V_per_m2": 5.4, "asymmetry": 0.0}, "Tl2": {"Vzz_1e21_V_per_m2": 3.41, "asymmetry": 0.0}, "Sr": {"Vzz_1e21_V_per_m2": 1.07, "asymmetry": 0.0, "isotope": "87Sr", "quadrupole_coupling_size_MHz": 7.93, "highest_NQR_line_MHz": 1.32}, "Ge": {"Vzz_1e21_V_per_m2": 0.063, "asymmetry": 0.0, "isotope": "73Ge", "quadrupole_coupling_size_MHz": 0.299, "highest_NQR_line_MHz": 0.05}, "I1": {"Vzz_1e21_V_per_m2": 24.9, "asymmetry": 0.38, "Vzz_axis": "towards a neighbouring Ge", "isotope": "127I", "quadrupole_coupling_size_MHz": 414, "highest_NQR_line_MHz": 121}, "I2": {"Vzz_1e21_V_per_m2": 21.6, "asymmetry": 0.39, "Vzz_axis": "towards a neighbouring Ge", "isotope": "127I", "quadrupole_coupling_size_MHz": 360, "highest_NQR_line_MHz": 105}}}, "ground_state": {"method": "r²SCAN+rVV10", "program": "dft", "energy_above_hull_meV_per_atom": 71, "magnetic_order": "none"}, "notes_on_the_results": {"notes": ["By Löwdin's projections, I1's p orbital along the axis of Vzz holds 1.63 electrons, and the two across it 1.82 each on average; I2's p orbital along the axis of Vzz holds 1.65 electrons, and the two across it 1.81 each on average. These counts move charge from anions to cations, so they compare only between sites with like neighbours, and to about 0.03 electron. In our tests an imbalance of under 0.2 electron followed the gradient poorly."]}, "run_times": {"this_property": ["r²SCAN+rVV10 single point with electric field gradients (10 atoms, 98 k-points): 48 s on 4 vCPUs (Intel Xeon).", "r²SCAN+rVV10 single point (10 atoms, 98 k-points): 1.7 min on 4 vCPUs (Intel Xeon).", "Together these used 9.9 vCPU-minutes."]}}